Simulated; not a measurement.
{"formula": "P2H", "space_group": "C2/m", "property": "effective masses", "method": {"name": "r²SCAN+rVV10 without spin–orbit coupling or phonons, as the bare bands' conductivity masses, averaged over each edge's carriers at 300 K", "program": "The DFT code and BoltzTraP2 26.3.1", "known_error": "In our tests against HSE06 with spin–orbit coupling, r²SCAN's mean masses were 8% off for the electrons of 12 semiconductors and 13% off for the holes of nine, which were mostly too light."}, "notes": ["A carrier's mass is the harmonic mean over directions.", "The distance to the next band is the least at one k-point, among the states within 0.1 eV of the edge.", "Coordinates of k are in the reciprocal axes of the conventional cell.", "The remaining notes are on the crystal's structure and ground state.", "The gap in r²SCAN+rVV10 is typically 20 to 30% too narrow, by our tests."], "values": {"electron_mass_mₑ": 0.45, "electron_masses_by_direction_mₑ": {"along b": 0.26, "at 18° from [101]": 0.53, "at 24° from c": 0.99}, "electron_density_of_states_mass_mₑ": 0.82, "effective_density_of_conduction_states_at_300_K_per_cm3": 1.9e+19, "conduction_bottom_at": "near k = (0.58, 0, 0.05)", "distance_to_the_next_conduction_band_eV": 0.34, "hole_mass_mₑ": 0.51, "hole_masses_by_direction_mₑ": {"at 5° from a": 0.32, "at 5° from the normal to the ab plane": 0.55, "along b": 1.1}, "hole_density_of_states_mass_mₑ": 0.58, "effective_density_of_valence_states_at_300_K_per_cm3": 1.1e+19, "valence_top_at": "zone-boundary point k = (1, 0, 0)", "distance_to_the_next_valence_band_eV": 1.75}, "structure": {"cell": {"a": 13.233, "b": 3.298, "c": 4.792, "beta": 104.53}, "sites": [["P", "4i", 0.0741, 0, 0.4316], ["P", "4i", 0.3399, 0, 0.301], ["H", "4i", 0.3919, 0, 0.074]], "relaxed_in": "r²SCAN+rVV10", "starting_structure": "a calculated one from the Alexandria database"}, "ground_state": {"method": "r²SCAN+rVV10", "program": "dft", "energy_above_hull_meV_per_atom": 12, "magnetic_order": "none"}, "run_times": {"this_property": ["r²SCAN+rVV10 single point with band energies, 2 runs (6 atoms, 120 k-points): 3 s (bands at 1 k-point) and 8 s (bands at 162 k-points) on 4 vCPUs (AMD EPYC).", "r²SCAN+rVV10 single point with band energies, 4 runs (6 atoms, 120 k-points): from 4 s to 5 s (both of those: bands at 320 k-points) on 16 vCPUs (Intel Xeon), summing to 19 s.", "BoltzTraP2, band interpolation and Boltzmann transport (6 atoms, 3 bands, 673 irreducible k-points): 11 s on 4 vCPUs (Intel Xeon).", "Together these used 6.5 vCPU-minutes."]}}